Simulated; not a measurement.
{"formula": "Ti5In2Bi", "space_group": "I4/mmm", "property": "magnetic ground state among collinear orders", "method": {"name": "r²SCAN", "program": "dft", "known_error": "On metals with no moment on V to Ni or in an f shell in our tests, it told rightly whether a magnet has a net moment or is an antiferromagnet in 4 of 7, gave moments to 7 of 18 that have no magnetic order, and made weak magnets' moments several times too large. Its competing phases and elements may have used any of our builds. Put on one zero, their energies agreed within 0.13 meV per atom in nine of ten, but about one magnetic run in fifty ended in another state."}, "notes": ["The moments are spins alone, and a site's is that within a sphere whose radius is about 0.4 of its atom's shortest bond.", "A label such as Ti2 counts that element's sites, in the structure's order.", "The values with spin–orbit coupling rest on a further run, with no atom moved and the spins started along c. All the others leave it out."], "caution": "Some of these results are doubtful; see the notes after them.", "values": {"magnetic_order": "antiferromagnetic", "kind_of_order_is_decided_in_this_method": true, "net_moment_μB_per_formula_unit": 0.0, "site_moments_μB": {"Ti2": [0.74, -0.74]}, "with_spin_orbit": {"sizes_of_spin_moments_μB": {"Ti": {"from": 0.0, "to": 0.75}}}, "without_it_on_the_same_k_points": {"sizes_of_spin_moments_μB": {"Ti": {"from": 0.0, "to": 0.74}}}, "list_of_orders": [{"order": "the ground state's order (spins opposed in half of the Ti2–Ti2 pairs at 2.97 Å, all at 4.26 Å and none at 4.36 Å)", "energy_meV_per_magnetic_atom": -11.9}, {"order": "spins opposed in none of the Ti2–Ti2 pairs at 2.97 Å, all at 4.26 Å and all at 4.36 Å (0.5 μB on Ti)", "energy_meV_per_magnetic_atom": -6.2}, {"order": "spins opposed in none of the Ti2–Ti2 pairs at 2.97 Å, all at 4.26 Å and none at 4.36 Å (0.3 μB on Ti)", "energy_meV_per_magnetic_atom": -1.1}, {"order": "spins opposed in all of the Ti2–Ti2 pairs at 2.97 Å, none at 4.26 Å and all at 4.36 Å (0.3 μB on Ti)", "energy_meV_per_magnetic_atom": -0.7}, {"order": "no moments", "energy_meV_per_magnetic_atom": 0}]}, "structure": {"cell": {"a": 4.195, "c": 17.24}, "sites": [["Ti", "2a", 0, 0, 0], ["Ti", "8g", 0, 0.5, 0.1236], ["In", "4e", 0, 0, 0.2485], ["Bi", "2b", 0, 0, 0.5]], "relaxed_in": "r²SCAN", "starting_structure": "a calculated one from the Alexandria database"}, "ground_state": {"method": "r²SCAN", "program": "dft", "energy_above_hull_meV_per_atom": 36}, "notes_on_the_results": {"notes": ["By their coarse meshes of k-points, the list's energies can be several meV off.", "Spins are opposed in half of the Ti2–Ti2 pairs at 2.97 Å and in all at 4.19 Å. Only some starts reach its moments, and DFT often gives such a metal moments that the real one lacks, so this one's may not be real.", "This is the lowest state found from 23 collinear starts. The list's distances and energies, per magnetic atom, are from rougher runs with fewer k-points, on one structure close to the final one. With the two compared states relaxed and with the full k-points, this state lies 7.7 meV per magnetic atom below the state without moments. The atoms that count as magnetic here are 4/5 of the Ti."]}}